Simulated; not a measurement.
{"formula": "TiSnO3", "space_group": "R-3", "property": "Mössbauer parameters", "of": {"nucleus": "119Sn"}, "method": {"name": "r²SCAN+rVV10", "program": "dft", "known_error": "In our tests its isomer shifts missed 27 measured ones by 0.12 mm/s on average, and its splittings were typically a quarter off, and too large for tin(II)."}, "notes": ["The parameters are for atoms at rest. Velocities are for the γ ray of 23.87 keV. The splitting has the sign of eQVzz, for the excited level's tabulated quadrupole moment Q of −132 mb (Stone, IAEA, INDC(NDS)-0833, 2021).", "The isomer shift is against CaSnO₃ or SnO₂, from the density at the nucleus by a straight line that is fitted to the measured shifts of 27 sites. How well it ranks similar crystals hasn't been tested.", "Spin–orbit coupling is left out, which can move the gradients at and beside Sn. In our tests it moved some heavy elements' by next to nothing, and Bi's in Bi₂Se₃ by over half.", "The remaining notes are on the crystal's structure and ground state.", "The gap in r²SCAN+rVV10 is typically 20 to 30% too narrow, by our tests."], "structure": {"cell": {"a": 5.061, "c": 20.541}, "sites": [["Ti", "6c", 0, 0, 0.1701], ["Sn", "6c", 0, 0, 0.393], ["O", "18f", 0.0012, 0.3554, 0.5519]], "relaxed_in": "r²SCAN+rVV10", "starting_structure": "a calculated one from the Materials Project"}, "values": {"sites": {"Sn": {"isomer_shift_mm_per_s": 2.88, "quadrupole_splitting_mm_per_s": 1.71, "Vzz_1e21_V_per_m2": -20.7, "asymmetry": 0, "Vzz_axis": "along c"}}}, "ground_state": {"method": "r²SCAN+rVV10", "program": "dft", "energy_above_hull_meV_per_atom": 27, "magnetic_order": "none"}, "notes_on_the_results": {"notes": ["By Löwdin's projections, Sn's valence shell holds 1.64 s and 1.41 p electrons, of which the p orbital along the axis of Vzz holds 0.65 electrons, and the two across it 0.38 each on average. These counts move charge from anions to cations, so they compare only between sites with like neighbours, and to about 0.03 electron. In our tests such counts followed large changes of a gradient, but not always those of about 10%. In a few test crystals an s electron was worth about +3.6 mm/s of shift, and a p electron −0.4."]}, "run_times": {"this_property": ["r²SCAN+rVV10 single point with electric field gradients (10 atoms, 256 k-points): 13 s on 4 vCPUs (AMD EPYC).", "r²SCAN+rVV10 single point (10 atoms, 256 k-points): 15 s on 4 vCPUs (AMD EPYC).", "Together these used 1.9 vCPU-minutes."]}}